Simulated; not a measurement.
{"step": "BH* → B* + H*", "face": "Ir(100)", "about": "Part of a network of reactions for the thermal atomic layer deposition of Ir on itself. The slab was cut from the crystal at rev-vdW-DF2's lattice (a = 3.859 Å), and is 7.7 Å thick, with its lowest 60% of atoms held. In rev-vdW-DF2 its surface energy is 22% above that of the lowest face that was tried, (111). In rev-vdW-DF2's tests of this slab with Cl, CO and an adatom, a finer k-mesh than the energies' moved an energy of adsorption by up to 0.009 eV (0.5%), a wider cell (where the site was the same) by 0.02 eV (0.9%), and more held layers by 0.06 eV (3.3%), where the percentages are of those energies' mean size. This face is as it was cut. A real clean Ir(100) takes on a denser, nearly hexagonal top layer, which many adsorbates undo, and which wasn't calculated.", "method": "Plane-wave PAW DFT in our DFT code. rev-vdW-DF2 made the structures and vibrations, from starts that learned potentials proposed, and r²SCAN+rVV10, optB88-vdW and RPBE are single points on those structures. optB88-vdW is close kin to rev-vdW-DF2, so their agreement shows little, and RPBE has no dispersion, so it binds large fragments too weakly. A star marks what is adsorbed. Each fragment is alone in its cell on a clean face, where a film that grows is crowded and rough. Energies are electronic, with no zero-point energy unless they say so. The slab is Ir80, with its lowest 48 atoms held, in a cell of 1.19 nm² by 22.5 Å, with a dipole correction. Its k-mesh is 2×2 shifted for structures and 3×3 shifted for energies, which are extrapolated from a Gaussian smearing of 0.2 eV. Each energy had a search for lower electronic states. rev-vdW-DF2's also tested for a magnet, and the other methods have spin only where it found one. Wavenumbers are with the slab held still, so by the reduced mass the stretch of a bond to one of its atoms is too low, by up to about half where that atom is much the lighter. Reactants and products are each at their lowest found, and apart, from runs that aren't among those timed here. Atoms count as bonded within 1.22 times the sum of their covalent radii plus 0.1 Å, and hollows of different stacking aren't told apart.", "search": "The learned potential PET-MAD began 18 scans and 40 guesses with the bonds half made, and refined the lowest, which it also tried at 24 other places. Another learned potential climbed from 32 copies of the lowest tops. DFT tried 1 of the lowest paths, and a lower one may exist. Moves between sites and conformers are taken to be faster than the step. One calculator jumped between all these structures, which is the likely cause of any warning on its trajectory's energy.", "known_errors": ["Against 15 barriers of small molecules on Ru, Rh, Ir and NiAl, derived from measurements (three are those of functionals that match molecular beams, one of them RPBE), the mean absolute error was 0.41 eV (46% of the mean size) in rev-vdW-DF2, 0.50 (55%) in r²SCAN+rVV10, 0.35 (39%) in optB88-vdW and 0.16 (18%) in RPBE. On average rev-vdW-DF2 put the 7 from the gas 0.56 eV (77%) too low, the 5 splittings on the surface 0.29 eV (31%) too low and the 3 recombinations 0.28 eV (22%) too high. In rev-vdW-DF2, 29 differences between them of over 0.2 eV (0.87 on average) were 58% off, and 86% had the right sign. So rev-vdW-DF2 missed our pass mark (0.2 eV and 25%, with differences under 50% off and 85% right in sign). RPBE met it. Trends between faces are barely tested. No measured case had a halogen, a precursor or a large ligand, or was on Mo or a silicide.", "A random 162 steps were searched again on PET-MAD alone, about three times as hard and from another seed. In rev-vdW-DF2 its top was over 0.1 eV lower (about 14% of a typical barrier) in 24, and that much higher in 11. Only 10 of the lower ones were converged saddles that lead to the products, and those were at most 0.5 eV lower.", "As a test of the program alone, VASP made r²SCAN+rVV10 single points on the same structures for 1099 steps of smaller fragments without spin. Its barriers differed from our DFT code's by a mean 0.004 eV (0.6% of their mean size), and by at most 0.03."], "outcome": "The top is a saddle that was converged on DFT's forces, with a negative curvature along its mode. DFT relaxations from its two sides gave the structures before and after it. Those could stop at 0.05 eV/Å, so either may be a shelf and no true minimum. The saddle's mode hardly changes the reacting B–H distance, so it's mainly another motion, such as a turn, a slide or an approach to the slab.", "top_above_the_reactants_eV": {"rev-vdW-DF2": 0.22, "r²SCAN+rVV10": 0.22, "optB88-vdW": 0.26, "RPBE": 0.26, "range": "0.04 eV, 17% of their mean size (0.04 eV without RPBE)"}, "reaction_energy_eV": {"rev-vdW-DF2": -0.44, "r²SCAN+rVV10": -0.6, "optB88-vdW": -0.38, "RPBE": -0.37, "range": "0.23 eV, 51% of their mean size (0.22 eV without RPBE)", "signs": "agree"}, "rates": {"about": "By transition-state theory, at kT/h over the highest in free energy of the top and the two sides, with no tunnelling, diffusion or count of equivalent paths. Where two fragments meet, a constant is per site, and is to be multiplied by both coverages. The adsorbate's atoms vibrate harmonically on a rigid slab, with imaginary modes and those under 50 cm⁻¹ raised to that, which understates the entropy of what is loosely bound.", "°C": [200, 300, 400], "forward": {"rev-vdW-DF2_zero_point_change_to_the_top_eV": -0.05, "rev-vdW-DF2_prefactor_over_the_top_at_300_°C_per_s": "8.2e+12", "log10_rate_constant_per_s": {"rev-vdW-DF2": [11.0, 11.4, 11.6], "r²SCAN+rVV10": [11.0, 11.4, 11.7], "optB88-vdW": [10.7, 11.1, 11.4], "RPBE": [10.6, 11.1, 11.4], "range": [0.4, 0.3, 0.3], "range_without_RPBE": [0.3, 0.3, 0.3]}}, "backward": {"rev-vdW-DF2_zero_point_change_to_the_top_eV": -0.01, "rev-vdW-DF2_prefactor_over_the_top_at_300_°C_per_s": "1.3e+13", "log10_rate_constant_per_s": {"rev-vdW-DF2": [6.1, 7.4, 8.3], "r²SCAN+rVV10": [4.5, 6.0, 7.1], "optB88-vdW": [6.5, 7.7, 8.5], "RPBE": [6.5, 7.7, 8.6], "range": [2.0, 1.7, 1.5], "range_without_RPBE": [2.0, 1.7, 1.4]}}}, "in_rev-vdW-DF2": {"apart": {"BH*": "B to 4 Ir", "B*": "B to 5 Ir", "H*": "H to 2 Ir"}, "along_the_path": {"before": {"eV_against_the_top_on_the_structures_mesh": -0.2, "parting_B1–H2_Å": 1.21, "bonded": "B to 4 Ir"}, "top": {"eV_against_the_top_on_the_structures_mesh": 0.0, "parting_B1–H2_Å": 1.26, "bonded": "B to 4 Ir"}, "after": {"eV_against_the_top_on_the_structures_mesh": -0.55, "parting_B1–H2_Å": 2.69, "bonded": "B to 5 Ir; H to 1 Ir"}}, "at_the_top": {"bonds_to_the_slab_Å": {"B1–Ir(s)": [2.14, 2.17, 2.17, 2.17]}, "own_bonds_Å": {"B1–H2": 1.26}, "bader_charge_e": 0.12, "bader_charges_e": {"B1": 0.53, "H2": -0.41}, "work_function_eV": {"clean": 5.81, "with_it": 5.76}, "d_band_centre_of_the_bonded_atoms_when_clean_eV": -2.02, "largest_move_of_a_slab_atom_Å": 0.1, "wavenumbers_cm-1": "550i 372 434 452 468 2164", "structure_Å": "B1 0.00 0.00 1.01; H2 -0.54 -0.54 2.01; Ir(s) -1.39 -1.39 0.08; Ir(s) -1.37 1.38 0.04; Ir(s) 1.38 -1.37 0.04; Ir(s) 1.36 1.36 0.06"}}, "run_times": ["a search for a fragment's poses with the learned potential PET-MAD (82 atoms): 143 s on 16 vCPUs (AMD EPYC).", "a search for a step's saddles with the learned potential PET-MAD (82 atoms): 445 s on 16 vCPUs (AMD EPYC).", "rev-vdW-DF2 search for a saddle and its ends in our DFT code, with the learned potential PET-MAD choosing the steps (82 atoms): 339 s on 16 vCPUs (AMD EPYC).", "rev-vdW-DF2 relaxation of a slab in our DFT code (80 atoms): 58 s on 16 vCPUs (Intel Xeon).", "rev-vdW-DF2 single point on a slab in our DFT code, with a search for lower electronic states, 3 runs (80 to 82 atoms): 42 to 414 s each on 16 vCPUs (AMD EPYC).", "r²SCAN+rVV10 single point on a slab in our DFT code, with a search for lower electronic states, 2 runs (80 to 82 atoms): 184 to 268 s each on 16 vCPUs (AMD EPYC, Intel Xeon).", "optB88-vdW single point on a slab in our DFT code, with a search for lower electronic states, 2 runs (80 to 82 atoms): 99 to 181 s each on 16 vCPUs (Intel Xeon).", "RPBE single point on a slab in our DFT code, with a search for lower electronic states, 2 runs (80 to 82 atoms): 84 to 93 s each on 16 vCPUs (Intel Xeon).", "searches for saddles and their ends with a learned potential, and not DFT (82 atoms): 5 s on one shared H100.", "rev-vdW-DF2 force constants of an adsorbate by finite differences in our DFT code (82 atoms): 226 s on 16 vCPUs (AMD EPYC)."]}